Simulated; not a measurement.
{"material": "amorphous Ta₀.₈Sc₀.₂O₂.₃ on GaN", "family": "amorphous insulators on GaN and silicon carbide", "design": {"channel": "GaN", "host": "Ta", "guest": "Sc", "share": 0.2, "nitrogen": 0}, "what": "one periodic stack of amorphous Ta₀.₈Sc₀.₂O₂.₃ and GaN(0001), with two interfaces", "formula": "Ga120Sc6Ta24H18N120O78", "method": "Quenched from the melt with the learned potential PET-MAD, and partly relaxed in r²SCAN with the channel's inner planes held. The barriers use this stack's line-up, HSE06 edges for the channel, and dielectric-dependent PBE0 edges for the vibrating glass. The channel is two mirrored halves, whose backs are capped with hydrogen and face each other across a gap.", "check_against_measurements": {"summary": "Barriers for holes were compared with 18 photoemission values from three groups, mostly of simple oxides on GaN. A change of insulator within one group's values was 0.63 eV off, against 1.03 eV for predicting no change, but among the metal oxides alone it was hardly better than predicting no change. Barriers for electrons failed the same check (1.6 eV off, no better than no change), and oxynitrides, the interface's own dipole and the other properties are unchecked.", "properties": {"barrier for holes": {"bar": "missed, with an error in a change of 0.63 eV, where 0.5 was allowed and predicting no change gives 1.03", "least_change_taken_as_resolved": "0.65 eV"}}, "failed": {"barrier for electrons": "an error in a change of 1.63 eV, against a bar of 0.50 and 1.60 for predicting no change"}}, "known_limit": "Against 12 measured cases on GaN and SiC, ten of this method's conduction edges were within about 0.8 eV, as often high as low. MgO's was about 3 eV too low, and that of an oxide of Al and Ti 1.5 eV too high. So a change in the barrier for electrons between insulators was no better than predicting none.", "caveats": ["By our own rule, a cell is partly crystallised if its cations' strongest Bragg peak is over half a perfect crystal's. Glassy ones have 0.15 to 0.4 of it, and some lie between.", "The hybrid's gaps of these glasses can miss those of real films by about 2 eV either way. Silica's is 9.9 eV against a measured 8.9 (Afanas'ev and Stesmans, 2000), and MgO's barriers on GaN are 2.3 eV for holes and 0.1 for electrons, against a measured 1.2 and 2.8 (Supardan and colleagues, 2019)."], "against_photoemission": "This very pair wasn't compared. In the check's Ta₂O₅ on GaN, the insulator's conduction edge over the channel's valence edge is 0.78 eV above one group's measured value, and the barrier for holes is 0.44 eV above one group's measured value. This design may miss by another amount.", "quench_ps": 13.8, "partly_crystallised": false, "strongest_bragg_peak_of_the_cations": 0.314, "barriers_ev": {"electrons": 1.509, "holes": 1.053}, "r2scan_gap_at_one_k_point_ev": 2.403, "largest_force_left_ev_angstrom": 0.111, "structure_from_learned_potential": {"lattice_angstrom": [[9.567, 5.524, 0.0], [-9.567, 5.524, 0.0], [0.0, 0.0, 45.189]], "sites_fractional": [["Ga", 0.9971, 0.4986, 0.6209], ["Ga", 0.1634, 0.8298, 0.6228], ["Ga", 0.0022, 0.999, 0.6198], ["Ga", 0.1651, 0.3319, 0.6198], ["Ga", 0.3287, 0.6653, 0.623], ["Ga", 0.3336, 0.1695, 0.6204], ["Ga", 0.4944, 0.4974, 0.6197], ["Ga", 0.6643, 0.8292, 0.6194], ["Ga", 0.4998, 0.0012, 0.6222], ["Ga", 0.6643, 0.3356, 0.6202], ["Ga", 0.8345, 0.669, 0.6212], ["Ga", 0.8331, 0.1638, 0.6197], ["N", 0.1656, 0.6663, 0.6071], ["N", 0.3316, 0.9985, 0.6087], ["N", 0.1663, 0.1658, 0.6054], ["N", 0.3295, 0.502, 0.6067], ["N", 0.4958, 0.8319, 0.6075], ["N", 0.4978, 0.3336, 0.6052], ["N", 0.6648, 0.6631, 0.6068], ["N", 0.8333, 0.9955, 0.6061], ["N", 0.6657, 0.1678, 0.6072], ["N", 0.8324, 0.5014, 0.607], ["N", 0.0021, 0.8328, 0.6062], ["N", 0.9974, 0.3322, 0.6067], ["Ga", 0.1671, 0.6671, 0.564], ["Ga", 0.3327, 0.9993, 0.5644], ["Ga", 0.1668, 0.1664, 0.563], ["Ga", 0.3328, 0.5009, 0.5635], ["Ga", 0.4986, 0.8328, 0.564], ["Ga", 0.4996, 0.3333, 0.5629], ["Ga", 0.6668, 0.666, 0.5635], ["Ga", 0.8338, 0.9992, 0.5631], ["Ga", 0.6662, 0.1667, 0.5637], ["Ga", 0.8334, 0.5005, 0.5637], ["Ga", 0.0008, 0.8332, 0.5635], ["Ga", 0.9998, 0.3335, 0.5635], ["N", 0.0, 0.5, 0.5493], ["N", 0.1667, 0.8333, 0.5493], ["N", 0.0, 0.0, 0.5493], ["N", 0.1667, 0.3333, 0.5493], ["N", 0.3333, 0.6667, 0.5493], ["N", 0.3333, 0.1667, 0.5493], ["N", 0.5, 0.5, 0.5493], ["N", 0.6667, 0.8333, 0.5493], ["N", 0.5, 0.0, 0.5493], ["N", 0.6667, 0.3333, 0.5493], ["N", 0.8333, 0.6667, 0.5493], ["N", 0.8333, 0.1667, 0.5493], ["Ga", 0.0, 0.5, 0.5059], ["Ga", 0.1667, 0.8333, 0.5059], ["Ga", 0.0, 0.0, 0.5059], ["Ga", 0.1667, 0.3333, 0.5059], ["Ga", 0.3333, 0.6667, 0.5059], ["Ga", 0.3333, 0.1667, 0.5059], ["Ga", 0.5, 0.5, 0.5059], ["Ga", 0.6667, 0.8333, 0.5059], ["Ga", 0.5, 0.0, 0.5059], ["Ga", 0.6667, 0.3333, 0.5059], ["Ga", 0.8333, 0.6667, 0.5059], ["Ga", 0.8333, 0.1667, 0.5059], ["N", 0.1667, 0.6667, 0.4918], ["N", 0.3333, 1.0, 0.4918], ["N", 0.1667, 0.1667, 0.4918], ["N", 0.3333, 0.5, 0.4918], ["N", 0.5, 0.8333, 0.4918], ["N", 0.5, 0.3333, 0.4918], ["N", 0.6667, 0.6667, 0.4918], ["N", 0.8333, 1.0, 0.4918], ["N", 0.6667, 0.1667, 0.4918], ["N", 0.8333, 0.5, 0.4918], ["N", 0.0, 0.8333, 0.4918], ["N", 1.0, 0.3333, 0.4918], ["Ga", 0.1667, 0.6667, 0.4485], ["Ga", 0.3333, 1.0, 0.4485], ["Ga", 0.1667, 0.1667, 0.4485], ["Ga", 0.3333, 0.5, 0.4485], ["Ga", 0.5, 0.8333, 0.4485], ["Ga", 0.5, 0.3333, 0.4485], ["Ga", 0.6667, 0.6667, 0.4485], ["Ga", 0.8333, 1.0, 0.4485], ["Ga", 0.6667, 0.1667, 0.4485], ["Ga", 0.8333, 0.5, 0.4485], ["Ga", 0.0, 0.8333, 0.4485], ["Ga", 1.0, 0.3333, 0.4485], ["N", 0.0, 0.5, 0.4343], ["N", 0.1667, 0.8333, 0.4343], ["N", 0.0, 0.0, 0.4343], ["N", 0.1667, 0.3333, 0.4343], ["N", 0.3333, 0.6667, 0.4343], ["N", 0.3333, 0.1667, 0.4343], ["N", 0.5, 0.5, 0.4343], ["N", 0.6667, 0.8333, 0.4343], ["N", 0.5, 0.0, 0.4343], ["N", 0.6667, 0.3333, 0.4343], ["N", 0.8333, 0.6667, 0.4343], ["N", 0.8333, 0.1667, 0.4343], ["Ga", 0.0, 0.5, 0.391], ["Ga", 0.1667, 0.8333, 0.391], ["Ga", 0.0, 0.0, 0.391], ["Ga", 0.1667, 0.3333, 0.391], ["Ga", 0.3333, 0.6667, 0.391], ["Ga", 0.3333, 0.1667, 0.391], ["Ga", 0.5, 0.5, 0.391], ["Ga", 0.6667, 0.8333, 0.391], ["Ga", 0.5, 0.0, 0.391], ["Ga", 0.6667, 0.3333, 0.391], ["Ga", 0.8333, 0.6667, 0.391], ["Ga", 0.8333, 0.1667, 0.391], ["N", 0.1667, 0.6667, 0.3768], ["N", 0.3333, 1.0, 0.3768], ["N", 0.1667, 0.1667, 0.3768], ["N", 0.3333, 0.5, 0.3768], ["N", 0.5, 0.8333, 0.3768], ["N", 0.5, 0.3333, 0.3768], ["N", 0.6667, 0.6667, 0.3768], ["N", 0.8333, 1.0, 0.3768], ["N", 0.6667, 0.1667, 0.3768], ["N", 0.8333, 0.5, 0.3768], ["N", 0.0, 0.8333, 0.3768], ["N", 1.0, 0.3333, 0.3768], ["H", 0.3333, 1.0, 0.3543], ["H", 0.1667, 0.1667, 0.3543], ["H", 0.3333, 0.5, 0.3543], ["H", 0.5, 0.8333, 0.3543], ["H", 0.6667, 0.6667, 0.3543], ["H", 0.6667, 0.1667, 0.3543], ["H", 0.8333, 0.5, 0.3543], ["H", 0.0, 0.8333, 0.3543], ["H", 1.0, 0.3333, 0.3543], ["Ga", 0.0006, 0.5049, 0.0002], ["Ga", 0.1648, 0.8371, 0.0017], ["Ga", 1.0, 0.0026, 0.9984], ["Ga", 0.1649, 0.3378, 0.9989], ["Ga", 0.3317, 0.6686, 0.0032], ["Ga", 0.3349, 0.17, 0.9974], ["Ga", 0.4995, 0.5047, 0.9994], ["Ga", 0.6692, 0.8377, 0.0001], ["Ga", 0.5028, 0.0034, 0.0032], ["Ga", 0.6625, 0.3335, 0.9986], ["Ga", 0.833, 0.6704, 0.9993], ["Ga", 0.8335, 0.169, 0.0007], ["N", 0.1653, 0.6712, 0.0156], ["N", 0.3343, 0.0049, 0.0143], ["N", 0.1677, 0.1706, 0.012], ["N", 0.3321, 0.5011, 0.0143], ["N", 0.502, 0.8344, 0.0151], ["N", 0.4975, 0.3366, 0.0132], ["N", 0.6663, 0.6694, 0.0139], ["N", 0.8359, 0.003, 0.0145], ["N", 0.6678, 0.1718, 0.0147], ["N", 0.8302, 0.5012, 0.0125], ["N", 0.9987, 0.8362, 0.0143], ["N", 0.999, 0.3365, 0.014], ["Ga", 0.166, 0.6672, 0.0582], ["Ga", 0.3333, 0.0012, 0.0575], ["Ga", 0.167, 0.1671, 0.0563], ["Ga", 0.3333, 0.4993, 0.0575], ["Ga", 0.501, 0.8333, 0.0581], ["Ga", 0.4994, 0.3334, 0.0567], ["Ga", 0.6666, 0.6669, 0.0571], ["Ga", 0.8341, 0.0003, 0.0574], ["Ga", 0.6676, 0.1682, 0.0577], ["Ga", 0.8326, 0.5, 0.0566], ["Ga", 0.9995, 0.8338, 0.0574], ["Ga", 0.0002, 0.3337, 0.0572], ["N", 0.0, 0.5, 0.0716], ["N", 0.1667, 0.8333, 0.0716], ["N", 0.0, 0.0, 0.0716], ["N", 0.1667, 0.3333, 0.0716], ["N", 0.3333, 0.6667, 0.0716], ["N", 0.3333, 0.1667, 0.0716], ["N", 0.5, 0.5, 0.0716], ["N", 0.6667, 0.8333, 0.0716], ["N", 0.5, 0.0, 0.0716], ["N", 0.6667, 0.3333, 0.0716], ["N", 0.8333, 0.6667, 0.0716], ["N", 0.8333, 0.1667, 0.0716], ["Ga", 0.0, 0.5, 0.1149], ["Ga", 0.1667, 0.8333, 0.1149], ["Ga", 0.0, 0.0, 0.1149], ["Ga", 0.1667, 0.3333, 0.1149], ["Ga", 0.3333, 0.6667, 0.1149], ["Ga", 0.3333, 0.1667, 0.1149], ["Ga", 0.5, 0.5, 0.1149], ["Ga", 0.6667, 0.8333, 0.1149], ["Ga", 0.5, 0.0, 0.1149], ["Ga", 0.6667, 0.3333, 0.1149], ["Ga", 0.8333, 0.6667, 0.1149], ["Ga", 0.8333, 0.1667, 0.1149], ["N", 0.1667, 0.6667, 0.1291], ["N", 0.3333, 1.0, 0.1291], ["N", 0.1667, 0.1667, 0.1291], ["N", 0.3333, 0.5, 0.1291], ["N", 0.5, 0.8333, 0.1291], ["N", 0.5, 0.3333, 0.1291], ["N", 0.6667, 0.6667, 0.1291], ["N", 0.8333, 1.0, 0.1291], ["N", 0.6667, 0.1667, 0.1291], ["N", 0.8333, 0.5, 0.1291], ["N", 0.0, 0.8333, 0.1291], ["N", 1.0, 0.3333, 0.1291], ["Ga", 0.1667, 0.6667, 0.1724], ["Ga", 0.3333, 1.0, 0.1724], ["Ga", 0.1667, 0.1667, 0.1724], ["Ga", 0.3333, 0.5, 0.1724], ["Ga", 0.5, 0.8333, 0.1724], ["Ga", 0.5, 0.3333, 0.1724], ["Ga", 0.6667, 0.6667, 0.1724], ["Ga", 0.8333, 1.0, 0.1724], ["Ga", 0.6667, 0.1667, 0.1724], ["Ga", 0.8333, 0.5, 0.1724], ["Ga", 0.0, 0.8333, 0.1724], ["Ga", 1.0, 0.3333, 0.1724], ["N", 0.0, 0.5, 0.1866], ["N", 0.1667, 0.8333, 0.1866], ["N", 0.0, 0.0, 0.1866], ["N", 0.1667, 0.3333, 0.1866], ["N", 0.3333, 0.6667, 0.1866], ["N", 0.3333, 0.1667, 0.1866], ["N", 0.5, 0.5, 0.1866], ["N", 0.6667, 0.8333, 0.1866], ["N", 0.5, 0.0, 0.1866], ["N", 0.6667, 0.3333, 0.1866], ["N", 0.8333, 0.6667, 0.1866], ["N", 0.8333, 0.1667, 0.1866], ["Ga", 0.0, 0.5, 0.2299], ["Ga", 0.1667, 0.8333, 0.2299], ["Ga", 0.0, 0.0, 0.2299], ["Ga", 0.1667, 0.3333, 0.2299], ["Ga", 0.3333, 0.6667, 0.2299], ["Ga", 0.3333, 0.1667, 0.2299], ["Ga", 0.5, 0.5, 0.2299], ["Ga", 0.6667, 0.8333, 0.2299], ["Ga", 0.5, 0.0, 0.2299], ["Ga", 0.6667, 0.3333, 0.2299], ["Ga", 0.8333, 0.6667, 0.2299], ["Ga", 0.8333, 0.1667, 0.2299], ["N", 0.1667, 0.6667, 0.2441], ["N", 0.3333, 1.0, 0.2441], ["N", 0.1667, 0.1667, 0.2441], ["N", 0.3333, 0.5, 0.2441], ["N", 0.5, 0.8333, 0.2441], ["N", 0.5, 0.3333, 0.2441], ["N", 0.6667, 0.6667, 0.2441], ["N", 0.8333, 1.0, 0.2441], ["N", 0.6667, 0.1667, 0.2441], ["N", 0.8333, 0.5, 0.2441], ["N", 0.0, 0.8333, 0.2441], ["N", 1.0, 0.3333, 0.2441], ["H", 0.3333, 1.0, 0.2666], ["H", 0.1667, 0.1667, 0.2666], ["H", 0.3333, 0.5, 0.2666], ["H", 0.5, 0.8333, 0.2666], ["H", 0.6667, 0.6667, 0.2666], ["H", 0.6667, 0.1667, 0.2666], ["H", 0.8333, 0.5, 0.2666], ["H", 0.0, 0.8333, 0.2666], ["H", 1.0, 0.3333, 0.2666], ["O", 0.8795, 0.0122, 0.766], ["O", 0.6929, 0.8647, 0.9589], ["O", 0.4951, 0.8609, 0.915], ["Sc", 0.7599, 0.6242, 0.7399], ["Ta", 0.1682, 0.1742, 0.6854], ["Ta", 0.143, 0.6367, 0.6868], ["O", 0.7678, 0.072, 0.7171], ["O", 0.159, 0.2992, 0.6593], ["Ta", 0.0656, 0.7633, 0.8429], ["Ta", 0.1569, 0.5095, 0.936], ["Ta", 0.5094, 0.3579, 0.6852], ["O", 0.9495, 0.2013, 0.8669], ["O", 0.9769, 0.8959, 0.9055], ["O", 0.1582, 0.0031, 0.7087], ["O", 0.4694, 0.4902, 0.6602], ["O", 0.3352, 0.1578, 0.9557], ["O", 0.1831, 0.859, 0.9602], ["O", 0.006, 0.5078, 0.6613], ["O", 0.7898, 0.9649, 0.8315], ["Ta", 0.1883, 0.2814, 0.7921], ["Ta", 0.3837, 0.2768, 0.8662], ["O", 0.7062, 0.1605, 0.8125], ["O", 0.5234, 0.0063, 0.6636], ["Sc", 0.33, 0.1172, 0.7384], ["Sc", 0.3225, 0.5141, 0.8383], ["Ta", 0.6641, 0.9843, 0.6805], ["O", 0.8156, 0.1172, 0.659], ["O", 0.3477, 0.0016, 0.9166], ["O", 0.4407, 0.4713, 0.8696], ["O", 0.0312, 0.5293, 0.9603], ["O", 0.6433, 0.1528, 0.9173], ["O", 0.1142, 0.7629, 0.8035], ["Ta", 0.8306, 0.8333, 0.9338], ["Ta", 0.3907, 0.834, 0.8774], ["Ta", 0.6895, 0.2771, 0.744], ["O", 0.0417, 0.0003, 0.6605], ["O", 0.2995, 0.4844, 0.7913], ["O", 0.8313, 0.2382, 0.7624], ["Ta", 0.2364, 0.5531, 0.7519], ["Sc", 0.1646, 0.0196, 0.9278], ["O", 0.6205, 0.3076, 0.9587], ["O", 0.8108, 0.1477, 0.9606], ["O", 0.9997, 0.9909, 0.9573], ["O", 0.8632, 0.7181, 0.6606], ["O", 0.522, 0.115, 0.7596], ["O", 0.2532, 0.1842, 0.7707], ["O", 0.6264, 0.9419, 0.7736], ["O", 0.1625, 0.3721, 0.9586], ["O", 0.4385, 0.9844, 0.8153], ["Ta", 0.73, 0.8866, 0.742], ["O", 0.5044, 0.9833, 0.9621], ["O", 0.5093, 0.2113, 0.8818], ["O", 0.5754, 0.831, 0.7125], ["O", 0.4709, 0.353, 0.9131], ["O", 0.9822, 0.872, 0.8473], ["O", 0.059, 0.5513, 0.7655], ["Ta", 0.9647, 0.3764, 0.8658], ["O", 0.6408, 0.8195, 0.6604], ["O", 0.0051, 0.6926, 0.7116], ["O", 0.2276, 0.151, 0.8882], ["O", 0.0245, 0.423, 0.9051], ["O", 0.0903, 0.4594, 0.7124], ["O", 0.4998, 0.5281, 0.9588], ["O", 0.4055, 0.7095, 0.8542], ["Ta", 0.5016, 0.2016, 0.928], ["O", 0.1457, 0.8002, 0.6645], ["O", 0.345, 0.1996, 0.6608], ["O", 0.2302, 0.7073, 0.7261], ["Ta", 0.3298, 0.8433, 0.9415], ["O", 0.3075, 0.6585, 0.6656], ["O", 0.1291, 0.4605, 0.8436], ["O", 0.6057, 0.5323, 0.7068], ["O", 0.5468, 0.0024, 0.8654], ["O", 0.7126, 0.4389, 0.7588], ["Ta", 0.8086, 0.0742, 0.7997], ["O", 0.7668, 0.3092, 0.8583], ["O", 0.9756, 0.5832, 0.8571], ["O", 0.2681, 0.2959, 0.8314], ["O", 0.2727, 0.9241, 0.7583], ["O", 0.4736, 0.2404, 0.8314], ["O", 0.3255, 0.2787, 0.7109], ["O", 0.3649, 0.5576, 0.7255], ["Ta", 0.59, 0.1676, 0.8438], ["O", 0.3128, 0.68, 0.9623], ["O", 0.9367, 0.7392, 0.7623], ["O", 0.2329, 0.7152, 0.91], ["Sc", 0.9154, 0.0002, 0.8677], ["O", 0.3402, 0.7295, 0.7759], ["O", 0.7954, 0.9814, 0.9075], ["Ta", 0.9905, 0.8338, 0.6892], ["Ta", 0.6846, 0.0221, 0.9335], ["O", 0.6692, 0.6908, 0.9104], ["O", 0.0039, 0.2004, 0.8064], ["Ta", 0.0988, 0.735, 0.7605], ["O", 0.3301, 0.542, 0.9138], ["O", 0.8167, 0.327, 0.712], ["O", 0.1116, 0.3391, 0.7566], ["O", 0.6611, 0.7119, 0.758], ["O", 0.6402, 0.3584, 0.6596], ["O", 0.2423, 0.8568, 0.8617], ["O", 0.5349, 0.2446, 0.7154], ["Sc", 0.4935, 0.6366, 0.6916], ["Ta", 0.4922, 0.5344, 0.9183], ["O", 0.846, 0.8354, 0.7142], ["Ta", 0.4404, 0.9287, 0.7785], ["Ta", 0.9522, 0.275, 0.7272], ["O", 0.0271, 0.171, 0.7095], ["O", 0.8335, 0.7026, 0.9591]]}, "structure_after_r2scan": {"lattice_angstrom": [[9.567, 5.524, 0.0], [-9.567, 5.524, 0.0], [0.0, 0.0, 45.189]], "sites_fractional": [["Ga", 0.9989, 0.4974, 0.6211], ["Ga", 0.165, 0.8283, 0.623], ["Ga", 0.0037, 0.9975, 0.6199], ["Ga", 0.1662, 0.3301, 0.6201], ["Ga", 0.3306, 0.6642, 0.623], ["Ga", 0.335, 0.1683, 0.6203], ["Ga", 0.4958, 0.4961, 0.6198], ["Ga", 0.6657, 0.8285, 0.6195], ["Ga", 0.5013, 0.0001, 0.6224], ["Ga", 0.6658, 0.3346, 0.6203], ["Ga", 0.8357, 0.6679, 0.6214], ["Ga", 0.834, 0.1623, 0.6199], ["N", 0.1672, 0.6651, 0.6072], ["N", 0.333, 0.9973, 0.6088], ["N", 0.1675, 0.1644, 0.6056], ["N", 0.3306, 0.5005, 0.6068], ["N", 0.4973, 0.8311, 0.6075], ["N", 0.4994, 0.3328, 0.6053], ["N", 0.6662, 0.6624, 0.6069], ["N", 0.8349, 0.9946, 0.6062], ["N", 0.667, 0.1667, 0.6073], ["N", 0.8341, 0.5006, 0.6072], ["N", 0.0035, 0.8315, 0.6063], ["N", 0.9987, 0.3307, 0.6069], ["Ga", 0.1672, 0.667, 0.5641], ["Ga", 0.3329, 0.9992, 0.5644], ["Ga", 0.1669, 0.1664, 0.5631], ["Ga", 0.3328, 0.5007, 0.5637], ["Ga", 0.4987, 0.8328, 0.564], ["Ga", 0.4998, 0.3333, 0.563], ["Ga", 0.667, 0.6659, 0.5635], ["Ga", 0.834, 0.9992, 0.5632], ["Ga", 0.6663, 0.1666, 0.5638], ["Ga", 0.8336, 0.5005, 0.5638], ["Ga", 0.0009, 0.8331, 0.5636], ["Ga", 1.0, 0.3333, 0.5636], ["N", 0.0, 0.5, 0.5493], ["N", 0.1667, 0.8333, 0.5493], ["N", 0.0, 0.0, 0.5493], ["N", 0.1667, 0.3333, 0.5493], ["N", 0.3333, 0.6667, 0.5493], ["N", 0.3333, 0.1667, 0.5493], ["N", 0.5, 0.5, 0.5493], ["N", 0.6667, 0.8333, 0.5493], ["N", 0.5, 0.0, 0.5493], ["N", 0.6667, 0.3333, 0.5493], ["N", 0.8333, 0.6667, 0.5493], ["N", 0.8333, 0.1667, 0.5493], ["Ga", 0.0, 0.5, 0.5059], ["Ga", 0.1667, 0.8333, 0.5059], ["Ga", 0.0, 0.0, 0.5059], ["Ga", 0.1667, 0.3333, 0.5059], ["Ga", 0.3333, 0.6667, 0.5059], ["Ga", 0.3333, 0.1667, 0.5059], ["Ga", 0.5, 0.5, 0.5059], ["Ga", 0.6667, 0.8333, 0.5059], ["Ga", 0.5, 0.0, 0.5059], ["Ga", 0.6667, 0.3333, 0.5059], ["Ga", 0.8333, 0.6667, 0.5059], ["Ga", 0.8333, 0.1667, 0.5059], ["N", 0.1667, 0.6667, 0.4918], ["N", 0.3333, 1.0, 0.4918], ["N", 0.1667, 0.1667, 0.4918], ["N", 0.3333, 0.5, 0.4918], ["N", 0.5, 0.8333, 0.4918], ["N", 0.5, 0.3333, 0.4918], ["N", 0.6667, 0.6667, 0.4918], ["N", 0.8333, 1.0, 0.4918], ["N", 0.6667, 0.1667, 0.4918], ["N", 0.8333, 0.5, 0.4918], ["N", 0.0, 0.8333, 0.4918], ["N", 1.0, 0.3333, 0.4918], ["Ga", 0.1667, 0.6667, 0.4485], ["Ga", 0.3333, 1.0, 0.4485], ["Ga", 0.1667, 0.1667, 0.4485], ["Ga", 0.3333, 0.5, 0.4485], ["Ga", 0.5, 0.8333, 0.4485], ["Ga", 0.5, 0.3333, 0.4485], ["Ga", 0.6667, 0.6667, 0.4485], ["Ga", 0.8333, 1.0, 0.4485], ["Ga", 0.6667, 0.1667, 0.4485], ["Ga", 0.8333, 0.5, 0.4485], ["Ga", 0.0, 0.8333, 0.4485], ["Ga", 1.0, 0.3333, 0.4485], ["N", 0.0, 0.5, 0.4343], ["N", 0.1667, 0.8333, 0.4343], ["N", 0.0, 0.0, 0.4343], ["N", 0.1667, 0.3333, 0.4343], ["N", 0.3333, 0.6667, 0.4343], ["N", 0.3333, 0.1667, 0.4343], ["N", 0.5, 0.5, 0.4343], ["N", 0.6667, 0.8333, 0.4343], ["N", 0.5, 0.0, 0.4343], ["N", 0.6667, 0.3333, 0.4343], ["N", 0.8333, 0.6667, 0.4343], ["N", 0.8333, 0.1667, 0.4343], ["Ga", 0.0, 0.5, 0.391], ["Ga", 0.1667, 0.8333, 0.391], ["Ga", 0.0, 0.0, 0.391], ["Ga", 0.1667, 0.3333, 0.391], ["Ga", 0.3333, 0.6667, 0.391], ["Ga", 0.3333, 0.1667, 0.391], ["Ga", 0.5, 0.5, 0.391], ["Ga", 0.6667, 0.8333, 0.391], ["Ga", 0.5, 0.0, 0.391], ["Ga", 0.6667, 0.3333, 0.391], ["Ga", 0.8333, 0.6667, 0.391], ["Ga", 0.8333, 0.1667, 0.391], ["N", 0.1667, 0.6667, 0.3768], ["N", 0.3333, 1.0, 0.3768], ["N", 0.1667, 0.1667, 0.3768], ["N", 0.3333, 0.5, 0.3768], ["N", 0.5, 0.8333, 0.3768], ["N", 0.5, 0.3333, 0.3768], ["N", 0.6667, 0.6667, 0.3768], ["N", 0.8333, 1.0, 0.3768], ["N", 0.6667, 0.1667, 0.3768], ["N", 0.8333, 0.5, 0.3768], ["N", 0.0, 0.8333, 0.3768], ["N", 1.0, 0.3333, 0.3768], ["H", 0.3333, 1.0, 0.3543], ["H", 0.1667, 0.1667, 0.3543], ["H", 0.3333, 0.5, 0.3543], ["H", 0.5, 0.8333, 0.3543], ["H", 0.6667, 0.6667, 0.3543], ["H", 0.6667, 0.1667, 0.3543], ["H", 0.8333, 0.5, 0.3543], ["H", 0.0, 0.8333, 0.3543], ["H", 1.0, 0.3333, 0.3543], ["Ga", 0.0011, 0.504, 0.0], ["Ga", 0.1651, 0.836, 0.0016], ["Ga", 0.0002, 0.0014, 0.9984], ["Ga", 0.1653, 0.3368, 0.999], ["Ga", 0.3319, 0.6677, 0.0033], ["Ga", 0.3352, 0.1689, 0.9974], ["Ga", 0.4998, 0.5034, 0.9993], ["Ga", 0.6696, 0.8365, 0.0002], ["Ga", 0.5029, 0.0026, 0.003], ["Ga", 0.6628, 0.3323, 0.9986], ["Ga", 0.8332, 0.6694, 0.9995], ["Ga", 0.8337, 0.1679, 0.0007], ["N", 0.1654, 0.6702, 0.0157], ["N", 0.3348, 0.004, 0.0144], ["N", 0.168, 0.1696, 0.012], ["N", 0.3326, 0.5004, 0.0143], ["N", 0.5025, 0.8339, 0.015], ["N", 0.4979, 0.3356, 0.0133], ["N", 0.6664, 0.6685, 0.014], ["N", 0.8363, 0.0021, 0.0145], ["N", 0.668, 0.1706, 0.0148], ["N", 0.8307, 0.5002, 0.0125], ["N", 0.9993, 0.8355, 0.0143], ["N", 0.9993, 0.3356, 0.014], ["Ga", 0.166, 0.6671, 0.0582], ["Ga", 0.3333, 0.0012, 0.0575], ["Ga", 0.167, 0.167, 0.0562], ["Ga", 0.3333, 0.4992, 0.0575], ["Ga", 0.501, 0.8334, 0.058], ["Ga", 0.4993, 0.3333, 0.0567], ["Ga", 0.6666, 0.6669, 0.0571], ["Ga", 0.8342, 0.0003, 0.0573], ["Ga", 0.6675, 0.1681, 0.0577], ["Ga", 0.8327, 0.4999, 0.0566], ["Ga", 0.9995, 0.8338, 0.0573], ["Ga", 0.0002, 0.3337, 0.0572], ["N", 0.0, 0.5, 0.0716], ["N", 0.1667, 0.8333, 0.0716], ["N", 0.0, 0.0, 0.0716], ["N", 0.1667, 0.3333, 0.0716], ["N", 0.3333, 0.6667, 0.0716], ["N", 0.3333, 0.1667, 0.0716], ["N", 0.5, 0.5, 0.0716], ["N", 0.6667, 0.8333, 0.0716], ["N", 0.5, 0.0, 0.0716], ["N", 0.6667, 0.3333, 0.0716], ["N", 0.8333, 0.6667, 0.0716], ["N", 0.8333, 0.1667, 0.0716], ["Ga", 0.0, 0.5, 0.1149], ["Ga", 0.1667, 0.8333, 0.1149], ["Ga", 0.0, 0.0, 0.1149], ["Ga", 0.1667, 0.3333, 0.1149], ["Ga", 0.3333, 0.6667, 0.1149], ["Ga", 0.3333, 0.1667, 0.1149], ["Ga", 0.5, 0.5, 0.1149], ["Ga", 0.6667, 0.8333, 0.1149], ["Ga", 0.5, 0.0, 0.1149], ["Ga", 0.6667, 0.3333, 0.1149], ["Ga", 0.8333, 0.6667, 0.1149], ["Ga", 0.8333, 0.1667, 0.1149], ["N", 0.1667, 0.6667, 0.1291], ["N", 0.3333, 1.0, 0.1291], ["N", 0.1667, 0.1667, 0.1291], ["N", 0.3333, 0.5, 0.1291], ["N", 0.5, 0.8333, 0.1291], ["N", 0.5, 0.3333, 0.1291], ["N", 0.6667, 0.6667, 0.1291], ["N", 0.8333, 1.0, 0.1291], ["N", 0.6667, 0.1667, 0.1291], ["N", 0.8333, 0.5, 0.1291], ["N", 0.0, 0.8333, 0.1291], ["N", 1.0, 0.3333, 0.1291], ["Ga", 0.1667, 0.6667, 0.1724], ["Ga", 0.3333, 1.0, 0.1724], ["Ga", 0.1667, 0.1667, 0.1724], ["Ga", 0.3333, 0.5, 0.1724], ["Ga", 0.5, 0.8333, 0.1724], ["Ga", 0.5, 0.3333, 0.1724], ["Ga", 0.6667, 0.6667, 0.1724], ["Ga", 0.8333, 1.0, 0.1724], ["Ga", 0.6667, 0.1667, 0.1724], ["Ga", 0.8333, 0.5, 0.1724], ["Ga", 0.0, 0.8333, 0.1724], ["Ga", 1.0, 0.3333, 0.1724], ["N", 0.0, 0.5, 0.1866], ["N", 0.1667, 0.8333, 0.1866], ["N", 0.0, 0.0, 0.1866], ["N", 0.1667, 0.3333, 0.1866], ["N", 0.3333, 0.6667, 0.1866], ["N", 0.3333, 0.1667, 0.1866], ["N", 0.5, 0.5, 0.1866], ["N", 0.6667, 0.8333, 0.1866], ["N", 0.5, 0.0, 0.1866], ["N", 0.6667, 0.3333, 0.1866], ["N", 0.8333, 0.6667, 0.1866], ["N", 0.8333, 0.1667, 0.1866], ["Ga", 0.0, 0.5, 0.2299], ["Ga", 0.1667, 0.8333, 0.2299], ["Ga", 0.0, 0.0, 0.2299], ["Ga", 0.1667, 0.3333, 0.2299], ["Ga", 0.3333, 0.6667, 0.2299], ["Ga", 0.3333, 0.1667, 0.2299], ["Ga", 0.5, 0.5, 0.2299], ["Ga", 0.6667, 0.8333, 0.2299], ["Ga", 0.5, 0.0, 0.2299], ["Ga", 0.6667, 0.3333, 0.2299], ["Ga", 0.8333, 0.6667, 0.2299], ["Ga", 0.8333, 0.1667, 0.2299], ["N", 0.1667, 0.6667, 0.2441], ["N", 0.3333, 1.0, 0.2441], ["N", 0.1667, 0.1667, 0.2441], ["N", 0.3333, 0.5, 0.2441], ["N", 0.5, 0.8333, 0.2441], ["N", 0.5, 0.3333, 0.2441], ["N", 0.6667, 0.6667, 0.2441], ["N", 0.8333, 1.0, 0.2441], ["N", 0.6667, 0.1667, 0.2441], ["N", 0.8333, 0.5, 0.2441], ["N", 0.0, 0.8333, 0.2441], ["N", 1.0, 0.3333, 0.2441], ["H", 0.3333, 1.0, 0.2666], ["H", 0.1667, 0.1667, 0.2666], ["H", 0.3333, 0.5, 0.2666], ["H", 0.5, 0.8333, 0.2666], ["H", 0.6667, 0.6667, 0.2666], ["H", 0.6667, 0.1667, 0.2666], ["H", 0.8333, 0.5, 0.2666], ["H", 0.0, 0.8333, 0.2666], ["H", 1.0, 0.3333, 0.2666], ["O", 0.8838, 0.0077, 0.7659], ["O", 0.6924, 0.8608, 0.959], ["O", 0.4959, 0.8575, 0.9154], ["Sc", 0.7578, 0.6158, 0.7408], ["Ta", 0.1709, 0.1701, 0.6854], ["Ta", 0.1474, 0.6338, 0.6869], ["O", 0.771, 0.0687, 0.7174], ["O", 0.1616, 0.2961, 0.6595], ["Ta", 0.0683, 0.7575, 0.8427], ["Ta", 0.1581, 0.5058, 0.936], ["Ta", 0.5114, 0.3547, 0.6853], ["O", 0.9532, 0.197, 0.867], ["O", 0.9777, 0.8902, 0.9058], ["O", 0.161, 0.999, 0.7085], ["O", 0.4725, 0.4876, 0.6603], ["O", 0.3353, 0.1533, 0.956], ["O", 0.1831, 0.8553, 0.9604], ["O", 0.0109, 0.5045, 0.6615], ["O", 0.7923, 0.9586, 0.8315], ["Ta", 0.1929, 0.2761, 0.7919], ["Ta", 0.386, 0.2717, 0.8665], ["O", 0.7135, 0.1575, 0.8132], ["O", 0.5248, 0.003, 0.6638], ["Sc", 0.3333, 0.1117, 0.7382], ["Sc", 0.3291, 0.5104, 0.8378], ["Ta", 0.6663, 0.9825, 0.6807], ["O", 0.8175, 0.115, 0.6592], ["O", 0.3479, 0.998, 0.9167], ["O", 0.4437, 0.4665, 0.8702], ["O", 0.0316, 0.5254, 0.9602], ["O", 0.6449, 0.1483, 0.9173], ["O", 0.118, 0.758, 0.8034], ["Ta", 0.8311, 0.8291, 0.9339], ["Ta", 0.3938, 0.8294, 0.8771], ["Ta", 0.6922, 0.2708, 0.7435], ["O", 0.0429, 0.996, 0.6606], ["O", 0.3049, 0.479, 0.7912], ["O", 0.8362, 0.235, 0.7624], ["Ta", 0.2412, 0.5486, 0.7522], ["Sc", 0.1647, 0.017, 0.9275], ["O", 0.6214, 0.3028, 0.9589], ["O", 0.8104, 0.1436, 0.9608], ["O", 0.9999, 0.988, 0.9574], ["O", 0.8652, 0.7121, 0.661], ["O", 0.5268, 0.1059, 0.7588], ["O", 0.2577, 0.1779, 0.771], ["O", 0.631, 0.9375, 0.7739], ["O", 0.1632, 0.3682, 0.9587], ["O", 0.4434, 0.9811, 0.8154], ["Ta", 0.7334, 0.8818, 0.7421], ["O", 0.5044, 0.9831, 0.9619], ["O", 0.5107, 0.2063, 0.8822], ["O", 0.5798, 0.8277, 0.7127], ["O", 0.4726, 0.3477, 0.9136], ["O", 0.9854, 0.8661, 0.8478], ["O", 0.064, 0.5466, 0.7656], ["Ta", 0.9693, 0.3726, 0.8655], ["O", 0.6441, 0.8184, 0.6605], ["O", 0.0121, 0.6905, 0.7118], ["O", 0.2288, 0.1458, 0.8883], ["O", 0.0287, 0.4182, 0.9049], ["O", 0.0946, 0.457, 0.7127], ["O", 0.5011, 0.5234, 0.9588], ["O", 0.4105, 0.7047, 0.8546], ["Ta", 0.5026, 0.1962, 0.9282], ["O", 0.1493, 0.7973, 0.6645], ["O", 0.3474, 0.1962, 0.6608], ["O", 0.2353, 0.7038, 0.7263], ["Ta", 0.3297, 0.8398, 0.9414], ["O", 0.3126, 0.657, 0.6657], ["O", 0.1346, 0.456, 0.8435], ["O", 0.6065, 0.5282, 0.7072], ["O", 0.5504, 0.9984, 0.8657], ["O", 0.7124, 0.4302, 0.7591], ["Ta", 0.8131, 0.0693, 0.7997], ["O", 0.7703, 0.3048, 0.859], ["O", 0.9798, 0.578, 0.857], ["O", 0.2735, 0.2927, 0.8314], ["O", 0.2758, 0.919, 0.7585], ["O", 0.4786, 0.2373, 0.8318], ["O", 0.3286, 0.2745, 0.711], ["O", 0.3688, 0.5536, 0.7256], ["Ta", 0.5945, 0.1635, 0.844], ["O", 0.313, 0.6777, 0.9626], ["O", 0.937, 0.7283, 0.7625], ["O", 0.2348, 0.7117, 0.9101], ["Sc", 0.9177, 0.9952, 0.8674], ["O", 0.3456, 0.7234, 0.7764], ["O", 0.7981, 0.9778, 0.9078], ["Ta", 0.9936, 0.8294, 0.6893], ["Ta", 0.6856, 0.0179, 0.9334], ["O", 0.6714, 0.6861, 0.9106], ["O", 0.0089, 0.1933, 0.8068], ["Ta", 0.1017, 0.7293, 0.7602], ["O", 0.3327, 0.5395, 0.9144], ["O", 0.8214, 0.3235, 0.712], ["O", 0.1161, 0.3345, 0.7568], ["O", 0.6649, 0.7085, 0.7589], ["O", 0.6419, 0.3545, 0.6598], ["O", 0.2449, 0.8505, 0.8615], ["O", 0.538, 0.2401, 0.715], ["Sc", 0.4963, 0.6343, 0.6915], ["Ta", 0.4939, 0.5296, 0.9181], ["O", 0.8497, 0.8303, 0.7148], ["Ta", 0.4435, 0.9231, 0.7786], ["Ta", 0.9564, 0.2717, 0.7273], ["O", 0.0312, 0.1671, 0.7099], ["O", 0.8343, 0.6996, 0.9595]]}, "definitions": "The barrier for holes is the channel's valence edge less the insulator's, and that for electrons is the insulator's conduction edge less the channel's. By our own rule, the glass's valence edge passes over one filled level for every 20 anions, which in oxides usually puts it 0.2 to 0.7 eV under the highest, and with nitrogen can put it further. Its conduction edge passes over up to as many empty levels that are spread over fewer than ten atoms.", "run_times": ["r²SCAN and HSE06 on the channel's crystal (4 atoms): 11 s on 16 vCPUs (Intel Xeon).", "melt, quench and vibrations of the glass with PET-MAD, 6 runs (99 atoms): 1,970 to 3,091 s each on 4 vCPUs (AMD EPYC).", "r²SCAN relaxation of the glass in the DFT code, 6 runs (99 atoms): 125 to 1,124 s each on 16 vCPUs (AMD EPYC, Intel Xeon).", "levels of the glass in the DFT code, once with HSE06 and twice with dielectric-dependent PBE0, 6 runs (99 atoms): 198 to 1,037 s each on 16 vCPUs (AMD EPYC, Intel Xeon).", "melt and quench of the insulator on the channel with PET-MAD, 10 runs (276 atoms): 581 to 1,950 s each on 16 vCPUs (AMD EPYC, Intel Xeon).", "r²SCAN relaxation of the stack in the DFT code, 10 runs (366 atoms): 359 to 1,039 s each on 16 vCPUs (AMD EPYC, Intel Xeon)."]}